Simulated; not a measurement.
{"formula": "K3SrMg2Cl9", "space_group": "P-3m1", "property": "orbital make-up of the electronic states", "method": {"name": "r²SCAN+rVV10, with Löwdin's projections of the states", "program": "our DFT code", "known_error": "In our tests on 61 crystals, our DFT code and VASP agreed within 0.05 eV on a centre and 1 point on a share nine times in ten, but another choice of orbitals often changes a share by 10 to 60% of itself, and typically moves a centre by 0.1 eV, or by 0.3 for an early metal's d and 0.7 for a metal's p."}, "notes": ["Our DFT code projects the states on free atoms' orbitals, made orthogonal by Löwdin's method, and our own script averages over energy, so counts and shares are approximate.", "A shell's centre is the mean energy of the middle 80% of its filled states, over all its element's atoms, and its marks are the means around their 10% and 90% points. Its count includes its share of the bonds, so a formally empty shell has one too.", "Energies are from the valence-band top, and states are counted down to −17 eV. A shell may have gaps between its marks, so its centre is a mean and needn't be a level. Weight in a distant band can pull a mark far out, and the centre too.", "The shares of the highest filled and the lowest empty state are means over any states that are degenerate with them. Those within 0.3 eV can differ, since a flatter band nearby can outweigh that state.", "The empty d shell of Sr is projected on for the shares, and not for the counts.", "The d shell of Sr is wide enough to take in part of the neighbours' states, so its weight in the filled states can be too high.", "The remaining notes are on the crystal's structure and ground state.", "The gap of a halide in r²SCAN+rVV10 is typically 25 to 35% too narrow, by our tests."], "caution": "Some of these results are doubtful; see the notes after them.", "structure": {"cell": {"a": 7.156, "c": 9.301}, "sites": [["K", "1a", 0, 0, 0], ["K", "2d", "1/3", "2/3", 0.2773], ["Sr", "1b", 0, 0, 0.5], ["Mg", "2d", "1/3", "2/3", 0.8435], ["Cl", "3e", 0.5, 0, 0], ["Cl", "6i", 0.1715, 0.8285, 0.695]], "relaxed_in": "r²SCAN+rVV10", "starting_structure": "a calculated one from the Alexandria database"}, "values": {"filled_shells": {"K 3p": {"electrons_per_atom": 6.0, "centre_eV": -11.78, "lower_mark_eV": -11.9, "upper_mark_eV": -11.6}, "Cl 3p": {"electrons_per_atom": 5.8, "centre_eV": -1.28, "lower_mark_eV": -2.6, "upper_mark_eV": -0.3}}, "shares_within_0.3_eV_of_the_valence_band_top_percent": {"Cl 3p": 99, "the rest": 1}, "shares_within_0.3_eV_of_the_conduction_band_bottom_percent": {"Sr 4d": 7, "Cl 3p": 3, "the rest": 90}, "shares_of_the_highest_filled_state_percent": {"Cl 3p": 100}, "shares_of_the_lowest_empty_state_percent": {"Sr 4d": 6, "Cl 3p": 1, "the rest": 93}}, "ground_state": {"method": "r²SCAN+rVV10", "program": "our DFT code", "energy_above_hull_meV_per_atom": 66, "magnetic_order": "none"}, "notes_on_the_results": {"notes": ["The highest energy at which K 3p holds most of the states is −11.62 eV, and the next band begins 7.55 eV above that.", "The rest of the states lies in shells that aren't named, such as most elements' outer s, or in no orbital, as between the atoms. At the conduction-band bottom it is so large that the named shells are a poor description. Most metals' empty p shells aren't projected on, so their neighbours' counts and shares take in part of that weight."]}, "run_times": {"this_property": ["Our DFT code, r²SCAN+rVV10 single point with density of states, 2 runs (15 atoms, 48 k-points, 486-point k-mesh for the density of states): 25 to 29 s each on 16 vCPUs (Intel Xeon).", "Of these, the runs added for the analysis of the shells (methods run: r²SCAN+rVV10) used 7.7 vCPU-minutes.", "Of these, the runs added for the analysis of the band edges (methods run: r²SCAN+rVV10) used 6.7 vCPU-minutes.", "A calculation may also rest on runs that weren't added for it."]}}